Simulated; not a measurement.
{"formula": "Li4Mn5O10", "space_group": "P-1", "property": "effective masses", "method": {"name": "r²SCAN+U without spin–orbit coupling or phonons, as the bare bands' conductivity masses, averaged over each edge's carriers at 300 K", "program": "The DFT code and BoltzTraP2 26.3.1"}, "notes": ["A carrier's mass is the harmonic mean over directions.", "The distance to the next band is the least at one k-point, among the states within 0.1 eV of the edge.", "The moments are held in their order, which a real crystal may have lost at 300 K. Another order, even of nearly the same energy, can halve or double a heavy mass.", "These masses can depend strongly on the U, and with the same U two codes differed by a quarter in one of our tests. Real carriers in such a crystal may hop as small polarons, which are left out.", "The remaining notes are on the crystal's structure and ground state.", "In our tests on oxides, the gap in r²SCAN with a U missed measured ones by 0.5 eV on average, and was about as often too wide as too narrow.", "r²SCAN+U can choose the wrong magnetic order, or give one to a crystal that really has none."], "caution": "Some of these results are doubtful; see the notes after them.", "structure": {"cell": {"a": 5.018, "b": 5.058, "c": 7.771, "alpha": 73.51, "beta": 75.74, "gamma": 79.99}, "sites": [["Li", "2i", 0.119, 0.4997, 0.3131], ["Li", "2i", 0.2929, 0.5022, 0.8984], ["Mn", "1a", 0, 0, 0], ["Mn", "2i", 0.2015, 0.9931, 0.6008], ["Mn", "2i", 0.4004, 0.9944, 0.2012], ["O", "2i", 0.0704, 0.2302, 0.1346], ["O", "2i", 0.1231, 0.7761, 0.4565], ["O", "2i", 0.23, 0.1987, 0.7782], ["O", "2i", 0.3236, 0.7675, 0.0623], ["O", "2i", 0.4666, 0.2238, 0.3357]], "relaxed_in": "r²SCAN+U (U = 1.7 eV on Mn)", "starting_structure": "a calculated one from the Alexandria database"}, "values": {"electron_mass_mₑ": 2.2, "electron_masses_by_direction_mₑ": {"at 10° from the normal to the ab plane": 1.6, "at 16° from a": 1.9, "at 16° from the normal to the ac plane": 4.4}, "electron_density_of_states_mass_mₑ": 2.1, "effective_density_of_conduction_states_at_300_K_per_cm3": 7.5e+19, "distance_to_the_next_conduction_band_of_its_spin_eV": 0.38, "hole_mass_mₑ": 3.6, "hole_masses_by_direction_mₑ": {"at 28° from the normal to the bc plane": 2.1, "at 2° from [1−11]": 3.2, "at 18° from b": 23}, "hole_density_of_states_mass_mₑ": 7.5, "effective_density_of_valence_states_at_300_K_per_cm3": 5.2e+20, "distance_to_the_next_valence_band_of_its_spin_eV": 0.05}, "ground_state": {"method": "r²SCAN+U", "program": "dft", "energy_above_hull_meV_per_atom": 37, "magnetic_order": "antiferromagnetic"}, "notes_on_the_results": {"notes": ["The gap of these bands, 1.40 eV, is well under HSE06's, 2.70, but HSE06 can overstate the gaps of such compounds, so either may be the nearer.", "The magnetic cell is twice as large as the crystal's primitive cell. That folds the bands, so the next band can be the same one, brought from another wavevector."], "on_the_method": {"known_error": "We have no test on magnets or on bands as narrow as its holes', whose masses depend strongly on the functional and the U, and whose real carriers often hop as small polarons."}}, "run_times": {"this_property": ["r²SCAN+U single point with band energies, 6 runs (38 atoms, 140 k-points, spin-polarised): from 70 s (bands at 1 k-point) to 3.9 min (bands at 320 k-points) on 16 vCPUs (Intel Xeon), summing to 16 min.", "BoltzTraP2, band interpolation and Boltzmann transport (38 atoms, 14 bands, 450 irreducible k-points): 8 s on 4 vCPUs (Intel Xeon).", "Together these used 4.4 vCPU-hours."]}}